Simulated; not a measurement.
{"material": "amorphous Ta₈₉Sc₁₁ oxide", "nominal_atomic_percent": {"O": 70.5, "Sc": 3.24, "Ta": 26.25}, "how_its_cells_were_made": "The learned potential PET-MAD-S 1.6 cooled 6 melts of about 102 atoms (starting temperature 4100 to 4400 K) at 91 to 97 K/ps, with its pressure corrected to DFT's, to 45% of their starting temperature, and then to 300 K in a few ps. VASP, in r²SCAN+rVV10 without spin, then relaxed each glass's atoms and volume at 0 K. Springs kept the hot anions from pairing. So fast a quench leaves more disorder than a real glass has, and the composition may really crystallise or unmix.", "cell": "Number 6 of 6. One cell's values scatter about the glass's.", "atoms_in_the_cell": {"O": 71, "Sc": 4, "Ta": 26}, "structure": {"method": "A learned potential's quench, last relaxed in r²SCAN+rVV10 by our DFT code.", "cubic_cell_side_angstrom": 11.177, "positions_angstrom": {"O": [[0.9, 3.4, 6.46], [4.57, 0.86, 0.11], [8.51, 0.72, 6.35], [7.4, 2.62, 8.09], [4.35, 5.88, 3.26], [3.71, 5.78, 5.69], [2.77, 8.69, 7.41], [0.97, 8.45, 5.15], [3.76, 8.61, 4.4], [4.4, 3.43, 7.51], [9.24, 3.62, 6.49], [9.37, 2.26, 10.24], [9.35, 7.63, 4.16], [0.22, 2.5, 2.71], [7.73, 2.65, 4.27], [9.2, 10.54, 8.57], [0.13, 1.07, 5.19], [10.96, 1.57, 8.18], [10.85, 8.46, 7.62], [4.36, 9.42, 9.82], [7.95, 8.29, 2.12], [2.2, 9.82, 0.99], [4.38, 10.9, 2.51], [8.2, 8.35, 7.66], [5.71, 3.31, 10.27], [1.21, 10.65, 7.01], [6.63, 6.8, 0.3], [6.54, 7.41, 3.9], [2.03, 4.79, 1.87], [8.27, 10.43, 3.06], [8.96, 6.74, 9.53], [2.03, 7.57, 2.22], [2.45, 4.23, 9.94], [6.78, 9.66, 5.52], [6.13, 9.71, 0.33], [5.45, 7.35, 6.52], [10.59, 8.56, 1.55], [8.5, 9.08, 10.9], [10.45, 6.11, 6.12], [3.9, 6.08, 8.42], [8.04, 4.53, 10.45], [6.59, 5.32, 8.08], [10.65, 10.95, 2.6], [0.97, 1.82, 11.05], [1.14, 5.75, 7.95], [0.55, 6.24, 10.75], [11.01, 8.73, 10.01], [3.31, 2.87, 0.73], [2.82, 1.19, 5.66], [9.28, 9.54, 5.62], [1.04, 10.8, 9.55], [4.32, 10.58, 6.76], [5.9, 1.78, 6.08], [5.36, 2.62, 2.84], [5.99, 4.65, 5.33], [10.96, 3.93, 0.61], [4.47, 8.15, 1.76], [2.6, 1.76, 8.11], [6.44, 10.23, 8.34], [5.94, 7.59, 9.31], [10.31, 4.49, 8.96], [9.2, 6.0, 1.08], [1.99, 10.45, 3.75], [8.15, 5.19, 3.62], [4.86, 1.08, 8.8], [3.73, 6.5, 11.18], [2.39, 1.57, 2.54], [6.4, 4.96, 1.97], [7.16, 0.88, 10.49], [2.12, 7.98, 9.75], [9.96, 11.08, 0.16]], "Sc": [[4.78, 8.78, 7.84], [2.57, 9.92, 5.73], [3.82, 2.7, 9.85], [1.01, 8.23, 0.41]], "Ta": [[10.53, 7.97, 5.7], [5.66, 11.0, 10.06], [0.68, 0.77, 3.46], [7.19, 6.13, 9.64], [4.2, 1.55, 1.86], [4.27, 1.31, 6.92], [1.13, 1.5, 6.89], [3.13, 9.48, 2.51], [1.37, 3.05, 1.31], [10.79, 0.99, 10.05], [7.93, 8.93, 4.12], [10.79, 4.57, 7.13], [9.29, 9.8, 1.44], [6.59, 4.02, 3.67], [7.8, 2.36, 6.18], [2.25, 5.98, 9.37], [4.81, 7.1, 4.76], [3.23, 6.21, 1.81], [9.3, 8.77, 9.27], [7.46, 2.69, 9.9], [7.74, 6.34, 2.17], [1.22, 9.26, 8.51], [4.87, 5.15, 7.06], [5.21, 8.15, 11.11], [10.15, 5.18, 10.75], [7.9, 10.12, 7.03]]}}, "density": {"method": "The volume that VASP's r²SCAN+rVV10 gave after the learned potential's quench.", "known_error": "It was 4% from the measured density (root mean square) in 45 oxide glasses and dense films.", "g_per_cm3": 7.16}, "thermal_conductivity": {"method": "Calculated by the harmonic theory of Allen and Feldman, in r²SCAN+rVV10 without spin, by our plane-wave PAW DFT code. That relaxed the cell's atoms again at its volume, to 0.003 eV/Å, and found its force constants by perturbation theory, at 500 eV and Γ. They were interpolated to 4×4×4 wavevectors, with the long-ranged forces of the Born charges. A mode's diffusivity sums its couplings to the others by the heat flux, and we gave that sum's delta function a Gaussian's standard deviation of 1.1 meV, which is four spacings of the lower half of the modes. The modes have Bose–Einstein statistics, and the structure is frozen at every temperature. Anharmonicity, the long free paths of sound waves, any electrons' heat and a film's interfaces are left out.", "known_error": "It usually reads low, and it failed its check on films. For about 55 bulk oxide glasses at room temperature, it gave a median 0.8 of the measured value, and 0.65 to 1.1 for eight in ten. About a quarter of those were measured as diffusivities, which we multiplied by our own heat capacities. For 19 oxide and nitride films the median was 0.8 too, but that range was 0.5 to 1.6, and it predicted the changes between one laboratory's films no better than assuming none. In–Zn and In–Ga–Zn oxides read 0.45 to 0.75, and no oxide of Hf or Zr could be checked. Other temperatures are nearly unchecked, and the cold values can be much lower still, as Si₃N₄'s was at 100 K.", "at_300_k_w_per_m_k": 0.661, "along_x_y_and_z_at_300_k_w_per_m_k": [0.64, 0.681, 0.661], "by_temperature_w_per_m_k": {"100 K": 0.345, "150 K": 0.465, "200 K": 0.551, "250 K": 0.614, "300 K": 0.661, "400 K": 0.721, "500 K": 0.756, "600 K": 0.777}}, "dielectric_response": {"method": "Perturbation theory in r²SCAN+rVV10 by our DFT code, on a shifted 2×2×2 mesh, with the ions' part from the harmonic modes at Γ. One soft mode can dominate that part in a cell.", "known_error": "These weren't themselves checked against measurements. In 356 oxide cells both constants were a median 2% above those of a method in VASP, whose static constant erred by about 25% against measured oxides. That one was 1.6 to 1.8 times too high for five of nine films with much La or Zr, and only 0.4 to 0.6 of the four highest measured constants, those of Nb₂O₅, SrTa₂O₆, LaLuO₃ and a bismuth borate.", "electronic_dielectric_constant": 4.2, "static_dielectric_constant": 17.8, "mean_born_charges_e": {"O": -2.43, "Sc": 4.06, "Ta": 6.0}}, "run_times": ["r²SCAN+rVV10 relaxation, perturbation theory with a field and Allen–Feldman sums in our DFT code (101 atoms): 561 s on 16 vCPUs (AMD EPYC)."]}